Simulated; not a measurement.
{"formula": "KTl3(SeO3)2", "space_group": "C2/m", "property": "refractive index and optical absorption", "method": {"name": "r²SCAN by independent particles, moved to HSE06's gap, without excitons, local fields, phonons or spin–orbit coupling", "program": "dft", "known_error": "In our tests on 54 crystals with direct gaps over 1.2 eV, it missed the refractive index measured below the gap by 3% on average, while Abbe numbers were about a quarter too high, and absorption near the edge was often only half the measured."}, "notes": ["Local fields, which are strong in a molecule or a molecular ion, would lower the index most along its bonds, and can halve the birefringence. If p, d or f levels of Tl form a band edge, spin–orbit coupling mixes them, which can brighten a weak or forbidden transition, though not one that parity forbids, and can shrink the spread between polarisations.", "The onsets share the error of HSE06's gap. In our tests on 56 compounds of Tl, Pb or Bi, HSE06 without spin–orbit coupling missed the measured gap by 0.5 eV on average, and was usually too wide.", "Coordinates of k are in the reciprocal axes of the conventional cell.", "The remaining notes are on the crystal's structure and ground state.", "The gap in r²SCAN is typically 20 to 30% too narrow, by our tests.", "With spin–orbit coupling a gap in r²SCAN is usually too narrow, so it needn't be nearer the real one than the gap without."], "caution": "Some of these results are doubtful; see the notes after them.", "structure": {"cell": {"a": 11.19, "b": 5.934, "c": 7.308, "beta": 101.67}, "sites": [["K", "2a", 0, 0, 0], ["Tl", "2c", 0, 0, 0.5], ["Tl", "4i", 0.3284, 0, 0.3479], ["Se", "4i", 0.3361, 0, 0.8418], ["O", "4i", 0.1835, 0, 0.8223], ["O", "8j", 0.1388, 0.2742, 0.2911]], "relaxed_in": "r²SCAN", "starting_structure": "a calculated one, made by putting other elements into a structure from the Materials Project or the Crystallography Open Database and relaxing it with the learned potential PET-OMat"}, "values": {"refractive_index_at_long_wavelengths": 2.04, "electronic_permittivity": 4.18, "refractive_index_at_589_nm": 2.12, "refractive_index_at_589_nm_by_polarisation": {"at 5° from c": 2.06, "nearly perpendicular to the bc plane": 2.14, "along b": 2.17}, "birefringence_at_long_wavelengths": 0.102, "birefringence_at_589_nm": 0.111, "abbe_number": 18, "onset_of_direct_absorption_at_1_per_μm_eV": 3.76, "onset_above_band_gap_eV": 0.1, "onset_of_direct_absorption_at_10_per_μm_eV": 4.34, "direct_absorption_at_589_nm_per_μm": 0, "efficiency_of_an_ideal_solar_cell_0.5_μm_thick_by_direct_absorption_percent": 0.4}, "ground_state": {"method": "r²SCAN", "program": "dft", "energy_above_hull_meV_per_atom": 12, "magnetic_order": "none"}, "notes_on_the_results": {"notes": ["Every transition is moved up by 0.57 eV, which makes the least direct gap 3.74 eV, as in HSE06. The band gap in HSE06 is 3.65 eV, and without phonons nothing is absorbed between the two.", "The transition across r²SCAN's least direct gap, at a point near k = (0.75, 0.17, 0.01), is weak: its Kane energy 2|p|²/m is 0.48 eV, as a mean over polarisations. The first transition at that point whose mean Kane energy is 1 eV or more lies 1.33 eV higher.", "Some polarisation reaches 1 per μm at 3.74 eV, and at 4.06 eV all of them do, a spread of 0.32 eV. The first polarisation lies at 41° from c and the last at 20° from a, 81° apart.", "Up to 11 eV, the mean ε₂, smoothed by 0.1 eV, has peaks of 5.3 at 5.0 eV and 4.8 at 6.9 eV.", "Spin–orbit coupling, which is left out, narrows the least direct gap by 0.18 eV, and may move the onsets by as much."]}, "run_times": {"this_property": ["HSE06 single point with band energies (12 atoms, 30 k-points, bands at 6 k-points): 18 s on 16 vCPUs (Intel Xeon).", "r²SCAN single point with independent-particle optics (12 atoms, 72 k-points, 36-point k-mesh for the optics, 105 bands, k·p interpolation between the k-points): 66 s on 4 vCPUs (Intel Xeon).", "r²SCAN single point with independent-particle optics (12 atoms, 72 k-points, 1 k-point for the optics, 23 empty bands): 27 s on 4 vCPUs (Intel Xeon).", "Together these used 11 vCPU-minutes."]}}